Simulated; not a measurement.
{"formula": "Tl5PaS4", "space_group": "C2/m", "property": "electric field gradients and quadrupole couplings", "method": {"name": "r²SCAN+rVV10", "program": "dft", "known_error": "In our tests on 74 crystals, none a known magnet or with a U, 83 quadrupole couplings lay typically 10% from the measured ones, but small ones can be far off, and in four salts with nearly degenerate d orbitals Fe's Mössbauer splittings were mostly 1.6 to 3 times too large."}, "notes": ["The gradients are for atoms at rest. Vzz is the tensor's principal value of largest size. A coupling is the size of eQVzz/h, for the isotope's tabulated quadrupole moment Q (Stone, IAEA, INDC(NDS)-0833, 2021). A site's number counts its element's sites in the structure's order.", "Spin–orbit coupling is left out, which can move the gradients at and beside Tl and Pa. In our tests it moved some heavy elements' by next to nothing, and Bi's in Bi₂Se₃ by over half.", "We haven't compared a gradient at Tl1, Tl2 and Tl3 with measurement, so the known error doesn't cover it.", "The gradients are those of the magnetic state, whose order, uneven filling of the orbitals or slight distortion can give a site a gradient or an asymmetry that the structure's symmetry forbids. Where it makes a site's atoms differ, the largest is given. An NQR line leaves out the hyperfine field of that order, which would split it.", "The remaining notes are on the crystal's structure and ground state.", "Few compounds of Pa have been made, so a missing competing phase is likelier than usual.", "A partly filled 5f shell has several states in r²SCAN, and a calculation can end in one that is up to 0.1 eV per atom above the lowest, with another gap and another ranking of the magnetic orders.", "r²SCAN puts the filled 5f levels of protactinium too high and the empty ones too low, which can close a gap.", "r²SCAN+rVV10 can give a metal moments that are too large, or that the real one lacks, and can choose the wrong order."], "caution": "Some of these results are doubtful; see the notes after them.", "structure": {"cell": {"a": 17.859, "b": 4.12, "c": 8.405, "beta": 113.32}, "sites": [["Tl", "2a", 0, 0, 0], ["Tl", "4i", 0.2919, 0, 0.1855], ["Tl", "4i", 0.3541, 0, 0.7311], ["Pa", "2c", 0, 0, 0.5], ["S", "4i", 0.1592, 0, 0.5438], ["S", "4i", 0.4664, 0, 0.2615]], "relaxed_in": "r²SCAN+rVV10", "starting_structure": "a calculated one from the Alexandria database"}, "values": {"sites": {"Tl1": {"Vzz_1e21_V_per_m2": -35.2, "asymmetry": 0.08}, "Tl2": {"Vzz_1e21_V_per_m2": -8.69, "asymmetry": 0.7}, "Tl3": {"Vzz_1e21_V_per_m2": -15.2, "asymmetry": 0.65}, "Pa": {"Vzz_1e21_V_per_m2": null}, "S1": {"Vzz_1e21_V_per_m2": -4.93, "asymmetry": 0.09, "Vzz_axis": "along a (towards a neighbouring Pa)", "isotope": "33S", "quadrupole_coupling_size_MHz": 8.27, "highest_NQR_line_MHz": 4.14}, "S2": {"Vzz_1e21_V_per_m2": 3.22, "asymmetry": 0.24, "Vzz_axis": "along a (towards a neighbouring Tl)", "isotope": "33S", "quadrupole_coupling_size_MHz": 5.4, "highest_NQR_line_MHz": 2.73}}}, "ground_state": {"method": "r²SCAN+rVV10", "program": "dft", "energy_above_hull_meV_per_atom": 73, "magnetic_order": "antiferromagnetic", "kind_of_order_is_decided_in_this_method": false}, "notes_on_the_results": {"notes": ["In 10²¹ V/m², Vzz comes out as +15.8 (asymmetry 0.38) at Pa. That isn't given as a value, since the f shell may be partly filled, and this calculation can't be relied on for which of its orbitals are filled.", "By Löwdin's projections, S1's p orbital along the axis of Vzz holds 1.56 electrons, and the two across it 1.49 each on average; S2's p orbital along the axis of Vzz holds 1.48 electrons, and the two across it 1.53 each on average. These counts move charge from anions to cations, so they compare only between sites with like neighbours, and to about 0.03 electron. In our tests an imbalance of under 0.2 electron followed the gradient poorly.", "At Tl1, Tl2 and Tl3, a coarser mesh of k-points may change the gradient by up to a quarter, or by 0.04 × 10²¹ V/m² where it is small.", "The remaining notes are on the crystal's structure and ground state.", "The crystal's relaxation moved far from the starting structure.", "The ground state's moments on protactinium are the spins alone, without the orbital moments that spin–orbit coupling brings. The real moments on protactinium, and their order, may be quite different, or they may vanish.", "The magnetic order is undecided, since the lowest states are too close to rank with confidence.", "Spin–orbit coupling takes the ground state's density of states at the Fermi level from 0.23 to 0.31 per eV per atom."]}, "run_times": {"this_property": ["r²SCAN+rVV10 single point with electric field gradients, 2 runs (20 atoms, spin-polarised): 3.4 min (150 k-points) and 9.4 min (384 k-points) on 16 vCPUs (Intel Xeon).", "r²SCAN+rVV10 single point (20 atoms, 240 k-points, spin-polarised): 9.5 min on 16 vCPUs (Intel Xeon).", "Together these used 6.0 vCPU-hours."]}}